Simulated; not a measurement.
{"formula": "Cr2RhWO8", "space_group": "Cmmm", "property": "band gap and magnetic moments under pressure", "method": {"name": "r²SCAN+U (U = 1 eV on Cr and 3 eV on W), from cells of slightly less and more volume with the shape and atoms relaxed, at 0 K", "program": "dft", "known_error": "In our tests of r²SCAN on nine mostly stiff crystals without moments, the gap's dE/d ln V was on average 1.0 eV from the measured one and its dE/dP 7 meV per GPa, though a soft crystal's error per GPa can be many times that, and those tests say nothing of a magnet's slopes."}, "notes": ["The slopes leave out spin–orbit coupling, which can change them.", "The remaining notes are on the crystal's structure and ground state.", "In our tests on oxides, the gap in r²SCAN with a U missed measured ones by 0.5 eV on average, and was about as often too wide as too narrow.", "r²SCAN+U can choose the wrong magnetic order, or give one to a crystal that really has none."], "caution": "Some of these results are doubtful; see the notes after them.", "structure": {"cell": {"a": 6.374, "b": 6.55, "c": 5.967}, "sites": [["Cr", "4k", 0, 0, 0.2453], ["Rh", "2b", 0.5, 0, 0], ["W", "2c", 0.5, 0, 0.5], ["O", "4g", 0.1947, 0, 0], ["O", "4h", 0.199, 0, 0.5], ["O", "8n", 0, 0.3022, 0.2636]], "relaxed_in": "r²SCAN+U (U = 1 eV on Cr and 3 eV on W)", "starting_structure": "a calculated one from the Alexandria database"}, "values": {"gap_slope_with_pressure_meV_per_GPa": -4.5, "gap_slope_with_log_volume_eV": 1.05, "least_direct_gap_slope_with_log_volume_eV": 0.81, "log_moment_slope_with_log_volume": 0.53, "hydrostatic_bulk_modulus_GPa": 235}, "ground_state": {"method": "r²SCAN+U", "program": "dft", "energy_above_hull_meV_per_atom": 23, "band_gap_eV": 0.53, "band_gap_with_spin_orbit_eV": 0.53, "magnetic_order": "antiferromagnetic"}, "notes_on_the_results": {"notes": ["With 2% less and more volume (steps of 0.02 in ln V), and the shape and atoms relaxed, in the same magnetic order, the pressure changes by +4.93 and −4.45 GPa, which is a bulk modulus of 235 GPa. Each 1% of volume changes a by 0.32%, b by 0.42% and c by 0.27%.", "The r²SCAN+U gap changes by −21 meV when squeezed and by +21 meV when stretched, so dE/d ln V is 1.05 eV and dE/dP is −4.5 meV per GPa.", "The least direct gap changes by −16 meV when squeezed and by +16 meV when stretched, so its dE/d ln V is 0.81 eV and its dE/dP is −3.4 meV per GPa.", "The integral of the spin density's size, which is 0.55 μB per atom, changes by −1.05% when squeezed and by +1.05% when stretched, so d ln m/d ln V is 0.53.", "A slope of under 1 eV in the volume is within the method's error, so even its sign is unsure."]}, "run_times": {"this_property": ["r²SCAN+U relaxation in a fixed cell, 6 runs (24 atoms, 160 k-points, spin-polarised): from 25 s (2 steps) to 48 s (5 steps) on 16 vCPUs (AMD EPYC), summing to 3.8 min.", "r²SCAN+U single point with band energies, 3 runs (24 atoms, 160 k-points, bands at 42 k-points, spin-polarised): 17 to 31 s each on 16 vCPUs (AMD EPYC), summing to 77 s.", "Together these used 81 vCPU-minutes."]}}